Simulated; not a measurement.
{"formula": "PdSbAs", "space_group": "P2_13", "property": "Mössbauer parameters", "of": {"nucleus": "121Sb"}, "method": {"name": "r²SCAN", "program": "dft", "known_error": "In our tests its isomer shifts missed 16 measured ones by 0.5 mm/s on average, and its quadrupole couplings missed 83 measured ones of various elements, three of them Sb's, by 10% in the median."}, "notes": ["The parameters are for atoms at rest. Velocities are for the γ ray of 37.13 keV. The coupling is eQVzz, for the ground level's tabulated quadrupole moment Q of −543 mb (Stone, IAEA, INDC(NDS)-0833, 2021).", "The isomer shift is against InSb, from the density at the nucleus by a straight line that is fitted to the measured shifts of 16 sites. In our tests that line put InSb itself at +0.47 mm/s, and not at zero. How well it ranks similar crystals hasn't been tested.", "Spin–orbit coupling is left out, which can move the gradients at and beside Sb. In our tests it moved some heavy elements' by next to nothing, and Bi's in Bi₂Se₃ by over half."], "structure": {"cell": {"a": 6.28}, "sites": [["Pd", "4a", 0.0091, 0.0091, 0.0091], ["Sb", "4a", 0.3807, 0.3807, 0.3807], ["As", "4a", 0.6229, 0.6229, 0.6229]], "relaxed_in": "r²SCAN", "starting_structure": "a calculated one from the Materials Project"}, "values": {"sites": {"Sb": {"isomer_shift_mm_per_s": -1.13, "quadrupole_coupling_mm_per_s": -3.36, "Vzz_1e21_V_per_m2": 7.67, "asymmetry": 0, "Vzz_axis": "along ⟨111⟩ (towards a neighbouring As)"}}}, "ground_state": {"method": "r²SCAN", "program": "dft", "energy_above_hull_meV_per_atom": 11, "magnetic_order": "none"}, "notes_on_the_results": {"notes": ["By Löwdin's projections, Sb's valence shell holds 1.69 s and 3.11 p electrons, of which the p orbital along the axis of Vzz holds 0.92 electrons, and the two across it 1.10 each on average. These counts move charge from anions to cations, so they compare only between sites with like neighbours, and to about 0.03 electron. In our tests an imbalance of under 0.2 electron followed the gradient poorly. In a few test crystals an s electron was worth about −19 mm/s of shift, and a p electron +1."]}, "run_times": {"this_property": ["r²SCAN single point with electric field gradients, 2 runs (12 atoms): 27 s (432 k-points) and 39 s (686 k-points) on 4 vCPUs (AMD EPYC).", "r²SCAN single point (12 atoms, 432 k-points): 43 s on 4 vCPUs (AMD EPYC).", "Together these used 7.3 vCPU-minutes."]}}